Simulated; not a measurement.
{"material": "amorphous Hf₀.₆Mg₀.₄O₁.₆ on GaN", "family": "amorphous insulators on GaN and silicon carbide", "design": {"channel": "GaN", "host": "Hf", "guest": "Mg", "share": 0.4, "nitrogen": 0}, "what": "one cell of amorphous Hf₀.₆Mg₀.₄O₁.₆", "formula": "Hf24Mg16O64", "method": "Quenched from the melt with the learned potential PET-MAD, which also gave the vibrations, and relaxed with its cell in r²SCAN (our DFT code). The gap with vibrations is from one snapshot, so its difference from the gap at rest is noisy. A gap is at Γ. It passes over one filled level for every 20 anions, and up to as many empty ones that are spread over fewer than ten atoms. The optical permittivity is from r²SCAN in VASP.", "check_against_measurements": {"summary": "Barriers for holes were compared with 18 photoemission values from three groups, mostly of simple oxides on GaN. A change of insulator within one group's values was 0.63 eV off, against 1.03 eV for predicting no change, but among the metal oxides alone it was hardly better than predicting no change. Barriers for electrons failed the same check (1.6 eV off, no better than no change), and oxynitrides, the interface's own dipole and the other properties are unchecked.", "properties": {"barrier for holes": {"bar": "missed, with an error in a change of 0.63 eV, where 0.5 was allowed and predicting no change gives 1.03", "least_change_taken_as_resolved": "0.65 eV"}}, "failed": {"barrier for electrons": "an error in a change of 1.63 eV, against a bar of 0.50 and 1.60 for predicting no change"}}, "known_limit": "Against 12 measured cases on GaN and SiC, ten of this method's conduction edges were within about 0.8 eV, as often high as low. MgO's was about 3 eV too low, and that of an oxide of Al and Ti 1.5 eV too high. So a change in the barrier for electrons between insulators was no better than predicting none.", "caveats": ["By our own rule, a cell is partly crystallised if its cations' strongest Bragg peak is over half a perfect crystal's. Glassy ones have 0.15 to 0.4 of it, and some lie between.", "The hybrid's gaps of these glasses can miss those of real films by about 2 eV either way. Silica's is 9.9 eV against a measured 8.9 (Afanas'ev and Stesmans, 2000), and MgO's barriers on GaN are 2.3 eV for holes and 0.1 for electrons, against a measured 1.2 and 2.8 (Supardan and colleagues, 2019)."], "quench_ps": 14.1, "partly_crystallised": false, "density_g_cm3": 7.378, "optical_permittivity_zz": 3.724, "gap_ev": {"r2scan": 4.513, "hse06": 5.562, "dielectric_dependent_pbe0": 6.486, "dielectric_dependent_pbe0_with_vibrations": 6.248}, "cations": {"Hf": {"anions_around": 6.458, "median_bond_angstrom": 2.117}, "Mg": {"anions_around": 5.125, "median_bond_angstrom": 2.036}}, "largest_force_left_ev_angstrom": 0.027, "structure_from_learned_potential": {"lattice_angstrom": [[10.911, 0.0, 0.0], [0.0, 10.911, 0.0], [0.0, 0.0, 10.911]], "sites_fractional": [["O", 0.7166, 0.669, 0.1487], ["Hf", 0.6919, 0.1699, 0.7667], ["Hf", 0.8926, 0.959, 0.6855], ["Hf", 0.8982, 0.6339, 0.091], ["O", 0.3211, 0.7357, 0.2429], ["O", 0.1475, 0.452, 0.4976], ["O", 0.0081, 0.5313, 0.2908], ["Hf", 0.574, 0.3024, 0.2879], ["Hf", 0.2055, 0.0717, 0.6108], ["Mg", 0.3281, 0.4899, 0.4568], ["O", 0.8575, 0.1541, 0.6646], ["O", 0.9424, 0.2704, 0.3542], ["Hf", 0.8345, 0.2343, 0.4903], ["Mg", 0.6992, 0.6515, 0.3206], ["O", 0.4725, 0.6595, 0.0559], ["O", 0.3074, 0.6909, 0.5171], ["O", 0.9027, 0.399, 0.5698], ["O", 0.6458, 0.538, 0.6508], ["Hf", 0.4913, 0.4787, 0.7577], ["O", 0.971, 0.4866, 0.7908], ["Mg", 0.3916, 0.7874, 0.6592], ["Hf", 0.0786, 0.8955, 0.1735], ["O", 0.7136, 0.8465, 0.3448], ["O", 0.4966, 0.3812, 0.1258], ["O", 0.239, 0.8878, 0.6834], ["Mg", 0.6133, 0.4778, 0.473], ["O", 0.7825, 0.0747, 0.4131], ["Mg", 0.9005, 0.9059, 0.9473], ["O", 0.2912, 0.8221, 0.9632], ["Hf", 0.9803, 0.5408, 0.4744], ["O", 0.4189, 0.1879, 0.2002], ["O", 0.6202, 0.525, 0.8946], ["Mg", 0.8626, 0.13, 0.2494], ["O", 0.7872, 0.0053, 0.8326], ["O", 0.5658, 0.6449, 0.4393], ["O", 0.9989, 0.8617, 0.7993], ["O", 0.2512, 0.9737, 0.1944], ["Hf", 0.6, 0.5312, 0.0855], ["O", 0.6858, 0.188, 0.1927], ["O", 0.4215, 0.6558, 0.7765], ["O", 0.2919, 0.185, 0.4653], ["Mg", 0.8829, 0.9128, 0.4074], ["Hf", 0.6912, 0.7144, 0.5734], ["O", 0.9736, 0.9922, 0.2766], ["Mg", 0.0002, 0.6795, 0.7737], ["O", 0.4716, 0.9206, 0.3481], ["Hf", 0.1817, 0.6254, 0.2333], ["O", 0.022, 0.9417, 0.5516], ["O", 0.9856, 0.2641, 0.895], ["Hf", 0.5472, 0.1199, 0.0699], ["O", 0.2487, 0.9586, 0.46], ["O", 0.5565, 0.9434, 0.0973], ["Mg", 0.7015, 0.8511, 0.1623], ["O", 0.0601, 0.9782, 0.0104], ["O", 0.3585, 0.1533, 0.6785], ["O", 0.175, 0.1023, 0.8109], ["O", 0.6757, 0.3105, 0.4654], ["O", 0.4286, 0.1418, 0.9373], ["O", 0.3723, 0.441, 0.6243], ["Hf", 0.1549, 0.804, 0.517], ["O", 0.9971, 0.4626, 0.0575], ["O", 0.4636, 0.3736, 0.424], ["O", 0.1713, 0.2811, 0.2476], ["O", 0.7886, 0.3355, 0.7986], ["O", 0.872, 0.6575, 0.9198], ["Hf", 0.3301, 0.6505, 0.9373], ["Hf", 0.4726, 0.237, 0.5575], ["Hf", 0.3462, 0.0559, 0.3316], ["Mg", 0.0091, 0.3588, 0.211], ["O", 0.0736, 0.7117, 0.1071], ["O", 0.5507, 0.2976, 0.7257], ["Hf", 0.6177, 0.9751, 0.4608], ["Mg", 0.1354, 0.2802, 0.4265], ["O", 0.0598, 0.659, 0.5971], ["Hf", 0.9878, 0.3072, 0.7163], ["O", 0.2081, 0.2848, 0.0002], ["Hf", 0.8286, 0.2973, 0.9946], ["O", 0.6092, 0.0978, 0.6165], ["O", 0.7748, 0.4588, 0.0515], ["O", 0.8192, 0.685, 0.7032], ["Hf", 0.1196, 0.4462, 0.9252], ["Mg", 0.4273, 0.7509, 0.3913], ["O", 0.1713, 0.6045, 0.8337], ["Hf", 0.3048, 0.3558, 0.1524], ["O", 0.2371, 0.5247, 0.0624], ["O", 0.545, 0.8408, 0.5792], ["O", 0.9371, 0.2134, 0.1126], ["O", 0.7777, 0.8865, 0.5673], ["O", 0.0903, 0.7631, 0.3485], ["O", 0.2943, 0.4873, 0.2833], ["Mg", 0.204, 0.5153, 0.6659], ["O", 0.6487, 0.4734, 0.2773], ["O", 0.1649, 0.3558, 0.7588], ["O", 0.3682, 0.4216, 0.8822], ["Hf", 0.3121, 0.237, 0.8394], ["Mg", 0.1723, 0.9218, 0.8612], ["Hf", 0.7816, 0.5336, 0.8013], ["O", 0.8745, 0.834, 0.1064], ["O", 0.0705, 0.1985, 0.5804], ["O", 0.6805, 0.1889, 0.9541], ["Mg", 0.3899, 0.8506, 0.1196], ["O", 0.8134, 0.629, 0.4551], ["O", 0.5203, 0.1344, 0.405], ["Mg", 0.0798, 0.1537, 0.0005]]}, "structure_after_r2scan": {"lattice_angstrom": [[10.782, 0.15, -0.22], [0.15, 10.506, -0.014], [-0.22, -0.014, 11.326]], "sites_fractional": [["O", 0.7147, 0.6742, 0.155], ["Hf", 0.6971, 0.1693, 0.7637], ["Hf", 0.8898, 0.9508, 0.6781], ["Hf", 0.8962, 0.6316, 0.1058], ["O", 0.2433, 0.7159, 0.3476], ["O", 0.1524, 0.4845, 0.4427], ["O", 0.9713, 0.5294, 0.2778], ["Hf", 0.5803, 0.3032, 0.2946], ["Hf", 0.1954, 0.0651, 0.5983], ["Mg", 0.3885, 0.5204, 0.4521], ["O", 0.8655, 0.1525, 0.6641], ["O", 0.9709, 0.2518, 0.3431], ["Hf", 0.8743, 0.2248, 0.4816], ["Mg", 0.6695, 0.6619, 0.3219], ["O", 0.4622, 0.6714, 0.0754], ["O", 0.3135, 0.6777, 0.559], ["O", 0.9098, 0.4076, 0.5671], ["O", 0.6399, 0.5398, 0.6628], ["Hf", 0.4886, 0.4766, 0.7632], ["O", 0.9604, 0.4945, 0.7984], ["Mg", 0.3898, 0.7952, 0.6787], ["Hf", 0.0794, 0.8909, 0.1579], ["O", 0.7142, 0.8496, 0.3362], ["O", 0.5139, 0.3566, 0.1048], ["O", 0.2312, 0.8876, 0.6809], ["Mg", 0.6574, 0.4708, 0.4852], ["O", 0.7969, 0.0686, 0.4122], ["Mg", 0.8913, 0.8776, 0.9343], ["O", 0.2925, 0.832, 0.9579], ["Hf", 0.9661, 0.5625, 0.4614], ["O", 0.4128, 0.184, 0.2031], ["O", 0.6179, 0.5233, 0.9027], ["Mg", 0.8684, 0.1225, 0.2436], ["O", 0.7791, 0.9947, 0.8162], ["O", 0.5436, 0.6386, 0.4485], ["O", 0.9991, 0.8578, 0.7934], ["O", 0.26, 0.9566, 0.1921], ["Hf", 0.5981, 0.532, 0.0907], ["O", 0.6873, 0.1793, 0.2004], ["O", 0.4235, 0.6606, 0.7922], ["O", 0.2879, 0.1839, 0.456], ["Mg", 0.8932, 0.8979, 0.4009], ["Hf", 0.6753, 0.7149, 0.5803], ["O", 0.9895, 0.9813, 0.2768], ["Mg", 0.0062, 0.6747, 0.7661], ["O", 0.4768, 0.9116, 0.3396], ["Hf", 0.1762, 0.5683, 0.2604], ["O", 0.0283, 0.9522, 0.5566], ["O", 0.9892, 0.272, 0.8908], ["Hf", 0.5536, 0.1399, 0.064], ["O", 0.2617, 0.9435, 0.4613], ["O", 0.563, 0.9555, 0.0917], ["Mg", 0.7076, 0.8614, 0.1614], ["O", 0.0582, 0.9685, 0.9987], ["O", 0.3492, 0.1426, 0.6744], ["O", 0.1641, 0.1081, 0.8025], ["O", 0.7278, 0.3169, 0.4177], ["O", 0.4238, 0.1385, 0.9363], ["O", 0.3743, 0.4258, 0.6208], ["Hf", 0.1555, 0.7868, 0.5104], ["O", 0.9964, 0.4623, 0.0497], ["O", 0.5054, 0.3736, 0.4512], ["O", 0.1696, 0.3412, 0.236], ["O", 0.7836, 0.3413, 0.7967], ["O", 0.8599, 0.6713, 0.9333], ["Hf", 0.3277, 0.65, 0.942], ["Hf", 0.4618, 0.2337, 0.5635], ["Hf", 0.3492, 0.05, 0.3281], ["Mg", 0.9925, 0.3558, 0.2011], ["O", 0.0778, 0.6988, 0.1471], ["O", 0.5358, 0.2849, 0.7407], ["Hf", 0.6281, 0.9796, 0.4506], ["Mg", 0.1437, 0.2968, 0.4098], ["O", 0.0676, 0.6404, 0.6073], ["Hf", 0.9857, 0.3135, 0.715], ["O", 0.2136, 0.2787, 0.9924], ["Hf", 0.8351, 0.3035, 0.9866], ["O", 0.6172, 0.1101, 0.6066], ["O", 0.7766, 0.456, 0.0714], ["O", 0.811, 0.7018, 0.71], ["Hf", 0.119, 0.4491, 0.9242], ["Mg", 0.4096, 0.7759, 0.4318], ["O", 0.16, 0.6218, 0.858], ["Hf", 0.3186, 0.3536, 0.1377], ["O", 0.2412, 0.5228, 0.0662], ["O", 0.5321, 0.8497, 0.5744], ["O", 0.9373, 0.2041, 0.1033], ["O", 0.7743, 0.8791, 0.556], ["O", 0.0003, 0.7431, 0.411], ["O", 0.3523, 0.4828, 0.274], ["Mg", 0.2128, 0.518, 0.6311], ["O", 0.6253, 0.4858, 0.2681], ["O", 0.1618, 0.3712, 0.7505], ["O", 0.3607, 0.4291, 0.8798], ["Hf", 0.3106, 0.2344, 0.8292], ["Mg", 0.1673, 0.9197, 0.8494], ["Hf", 0.7768, 0.5505, 0.8117], ["O", 0.8791, 0.8401, 0.1043], ["O", 0.0695, 0.216, 0.5679], ["O", 0.6896, 0.1875, 0.9509], ["Mg", 0.4031, 0.8668, 0.0973], ["O", 0.7798, 0.6121, 0.4627], ["O", 0.518, 0.1364, 0.4055], ["Mg", 0.0832, 0.1476, 0.9822]]}, "run_times": ["r²SCAN and HSE06 on the channel's crystal in our DFT code (4 atoms): 11 s on 16 vCPUs (Intel Xeon).", "melt, quench and vibrations of the glass with PET-MAD, 6 runs (104 atoms): 1,534 to 2,556 s each on 4 vCPUs (AMD EPYC).", "r²SCAN relaxation of the glass in our DFT code, 6 runs (104 atoms): 89 to 651 s each on 16 vCPUs (AMD EPYC, Intel Xeon).", "levels of the glass in our DFT code, once with HSE06 and twice with dielectric-dependent PBE0, 6 runs (104 atoms): 507 to 1,567 s each on 16 vCPUs (AMD EPYC, Intel Xeon).", "melt and quench of the insulator on the channel with PET-MAD, 10 runs (294 atoms): 1,139 to 3,382 s each on 16 vCPUs (AMD EPYC).", "r²SCAN relaxation of the stack in our DFT code, 10 runs (384 atoms): 464 to 946 s each on 16 vCPUs (AMD EPYC, Intel Xeon)."]}